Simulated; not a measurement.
{"formula": "Sc5VN6", "space_group": "C2/m", "property": "magnetic moments under pressure", "method": {"name": "r²SCAN, from cells of slightly less and more volume with the shape and atoms relaxed, at 0 K", "program": "dft", "known_error": "In our tests of r²SCAN on three strongly magnetic metals, the net moment's fall with pressure was within 12% of the measured one in two of them, but three times too small in YFe₂, and in 29 crystals whose d ln m/d ln V was 1 or more, another meta-GGA found no magnetic order in half, and typically differed by a factor of two in the rest."}, "notes": ["The remaining notes are on the crystal's structure and ground state.", "r²SCAN can give a metal moments that are too large, or that the real one lacks, and can choose the wrong order."], "values": {"log_moment_slope_with_log_volume": 1.21, "hydrostatic_bulk_modulus_GPa": 213}, "structure": {"cell": {"a": 5.45, "b": 9.379, "c": 5.448, "beta": 109.95}, "sites": [["Sc", "2a", 0, 0, 0], ["Sc", "4g", 0, 0.3351, 0], ["Sc", "4h", 0, 0.1659, 0.5], ["V", "2d", 0, 0.5, 0.5], ["N", "4i", 0.2526, 0, 0.7501], ["N", "8j", 0.2425, 0.338, 0.743]], "relaxed_in": "r²SCAN", "starting_structure": "a calculated one from the Alexandria database"}, "ground_state": {"method": "r²SCAN", "program": "dft", "energy_above_hull_meV_per_atom": 36, "magnetic_order": "antiferromagnetic"}, "notes_on_the_results": {"notes": ["With 2% less and more volume (steps of 0.02 in ln V), and the shape and atoms relaxed, in the same magnetic order, the pressure changes by +4.41 and −4.13 GPa, which is a bulk modulus of 213 GPa. Each 1% of volume changes a by 0.36%, b by 0.31% and c by 0.35%, and the angles too.", "The integral of the spin density's size, which is 0.16 μB per atom, changes by −2.74% when squeezed and by +2.11% when stretched, so d ln m/d ln V is 1.21."]}, "run_times": {"this_property": ["r²SCAN relaxation in a fixed cell, 9 runs (24 atoms, 360 k-points, spin-polarised): from 48 s (1 step) to 5.2 min (4 steps) on 16 vCPUs, summing to 20 min."]}}